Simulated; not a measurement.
{"formula": "LaMg4Ag2", "space_group": "Cmmm", "property": "optical response and colour of a metal", "method": {"name": "r²SCAN", "program": "dft", "known_error": "In our tests on 21 metals, its reflectance near 633 nm missed the measured one by 4 percentage points in the median, but by 19 to 28 in copper, TiN and AuAl₂, and in an earlier test by 38 in VN."}, "notes": ["The spectrum is that of independent particles, without local fields or spin–orbit coupling. The free electrons' damping isn't calculated, but taken as 0.1 eV. The transitions between bands are smeared by 0.1 eV, and their lifetimes, which would smooth peaks and dips, are left out.", "A reflectance is a flat surface's at normal incidence, and the colour is that of its mirror reflection in daylight. They and ε are means over polarisations. The film is free-standing and has that mean ε, and the sunlight is AM1.5G. The sphere is far smaller than the wavelength, and a value for a range is a mean over photon energy. The dip is the lowest clear local minimum from 390 to 750 nm, and its place is only rough.", "r²SCAN puts the filled d bands of Ag too high, so any transitions from them begin too low, in a true metal by some tenths of an eV. r²SCAN misplaces the f levels of La, so the transitions from or to them are unreliable.", "The lowest plasmon is taken as the first energy at which ε₁ rises through zero with an ε₂ under 2, or under 5 if that zero is sharp. The strongest peak of energy loss can lie far higher. Over 8 eV ε₁ often grazes zero, so the plasmon can be many eV wide, and another zero could have counted. Its energy hasn't been tested against measurement."], "caution": "The crystal's structure or ground state is in some doubt; see the notes after the results.", "values": {"unscreened_plasma_energy_of_free_electrons_eV": 5.53, "least_unscreened_plasma_energy_over_polarisations_eV": 4.68, "polarisation_of_plasmon_and_onset": "along c", "lowest_plasmon_eV": 10.4, "interband_onset_eV": null, "reflectance_percent": {"450 nm": 63, "550 nm": 66, "633 nm": 74, "650 nm": 74}, "permittivity_at_633_nm": {"ε1": -15, "ε2": 13}, "dip_in_reflectance": {"wavelength_nm": 480, "reflectance_percent": 59}, "interband_ε2": {"0.5 eV": 87, "0.75 eV": 43, "1 eV": 22, "1.25 eV": 24, "1.5 eV": 20, "2 eV": 12, "3 eV": 9.1, "5 eV": 2.5}, "plasmonic_quality_−ε1/ε2_at_633_nm": 1.1, "colour_CIELAB": {"L*": 85, "a*": 6, "b*": 4, "C*": 7}, "sunlight_absorbed_by_an_opaque_piece_percent": 26, "daylight_through_a_10_nm_film_percent": 34, "width_of_hyperbolic_range_eV": 0.0, "absorption_of_a_small_sphere_in_water_um2_per_um3": {"400 to 700 nm": 19, "700 to 1350 nm": 4.0}, "mean_interband_ε2_from_800_to_2500_nm": 34}, "structure": {"cell": {"a": 4.406, "b": 17.083, "c": 4.39}, "sites": [["La", "2a", 0, 0, 0], ["Mg", "4i", 0, 0.3188, 0], ["Mg", "4j", 0, 0.1805, 0.5], ["Ag", "4j", 0, 0.4197, 0.5]], "relaxed_in": "r²SCAN", "starting_structure": "a calculated one from the Alexandria database"}, "ground_state": {"method": "r²SCAN", "program": "dft", "energy_above_hull_meV_per_atom": 36, "magnetic_order": "none"}, "notes_on_the_results": {"notes": ["The free electrons' plasma energy is 5.53 eV (5.9 along a, 4.7 along b and 6.0 along c). The plasmon is given for light polarised along c, where the crystal conducts best. With the transitions between bands, the lowest plasmon lies at 10.40 eV, where that polarisation's ε₁ rises through zero and ε₂, with the free electrons' part, is 0.48.", "Up to 8 eV, the mean ε₂ of the transitions between bands has a local peak of 12 at 2.7 eV. For light polarised along c, the ε₂ of the transitions between bands is already over 1 at 0.3 eV, the lowest energy that is looked at, so no onset is given. A clear window, in which it stays under 1 just above the plasmon, is looked for only where the plasmon lies under 5 eV.", "At 633 nm, depending on the polarisation, it reflects 75% along a, 71% along b and 77% along c, a contrast of 6 points.", "Between 0.5 and 5 eV, a small sphere of it in water absorbs with its most prominent peak at 4.48 eV, where its cross-section for each volume is 203 μm² per μm³ and ε is −2.8 + 1.9i for the polarisation that absorbs most. The sphere's plasmon needs ε₁ near −3.5 and a small ε₂.", "The remaining notes are on the crystal's structure and ground state.", "The crystal lies 36 meV per atom above another structure of this formula, one from Alexandria in space group P4_2/mnm."]}, "run_times": {"this_property": ["r²SCAN single point with independent-particle optics (7 atoms, 384 k-points, 192-point k-mesh for the optics, 106 bands, k·p interpolation between the k-points): 93 s on 4 vCPUs (Intel Xeon)."]}}